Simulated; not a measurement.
{"formula": "Mn4GeSiC2", "space_group": "P-6m2", "property": "Bader charges", "method": {"name": "r²SCAN, with Bader's analysis of the density", "program": "our DFT code", "known_error": "In our tests on over 100 crystals, our DFT code's and VASP's mean charges of an element differed by 0.01 e in the median, and by about 0.3 e at most, in perchlorates, where our DFT code's match a calculation with all the electrons."}, "notes": ["Sites are numbered by element in the order of the structure's list, and are given only where an element's atoms differ by 0.05 e or more.", "A Bader charge is not an oxidation state: in a salt it's usually smaller, and in an alloy it also counts how the atoms share the space.", "Our own script averages the atoms' charges, and gives any maximum of the density on a bond between two like atoms of a non-metal or metalloid to those atoms.", "Electrons between the atoms, as in an electride, count as an atom's unless the density has a maximum there.", "The remaining notes are on the crystal's structure and ground state.", "r²SCAN can give a metal moments that are too large, or that the real one lacks, and can choose the wrong order."], "structure": {"cell": {"a": 2.922, "c": 11.799}, "sites": [["Mn", "2g", 0, 0, 0.3423], ["Mn", "2h", "1/3", "2/3", 0.165], ["Ge", "1a", 0, 0, 0], ["Si", "1d", "1/3", "2/3", 0.5], ["C", "2i", "2/3", "1/3", 0.2525]], "relaxed_in": "r²SCAN", "starting_structure": "a calculated one from the Open Quantum Materials Database"}, "values": {"mean_charges_e": {"Mn": 0.86, "Ge": -0.42, "Si": -0.33, "C": -1.34}, "charges_of_unlike_sites_e": {"Mn1": 0.83, "Mn2": 0.89}, "mean_basin_volumes_Å3": {"Mn": 9.1, "Ge": 16.6, "Si": 15.4, "C": 9.3}}, "ground_state": {"method": "r²SCAN", "program": "our DFT code", "energy_above_hull_meV_per_atom": 105, "magnetic_order": "antiferromagnetic"}, "run_times": {"this_property": ["Our DFT code, r²SCAN single point with Bader charges (8 atoms, 1,445 k-points, spin-polarised): 29 s on 16 vCPUs (AMD EPYC)."]}}